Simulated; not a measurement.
{"formula": "Ir(SH)S", "space_group": "R3m", "property": "effective masses", "method": {"name": "r²SCAN+rVV10 without spin–orbit coupling or phonons, as the bare bands' conductivity masses, averaged over each edge's carriers at 300 K", "program": "The DFT code and BoltzTraP2 26.3.1", "known_error": "In our tests against HSE06 with spin–orbit coupling, r²SCAN's mean masses were 8% off for the electrons of 12 semiconductors and 13% off for the holes of nine, which were mostly too light."}, "notes": ["A carrier's mass is the harmonic mean over directions.", "The distance to the next band is the least at one k-point, among the states within 0.1 eV of the edge.", "Coordinates of k are in the reciprocal axes of the conventional cell.", "The remaining notes are on the crystal's structure and ground state.", "The gap in r²SCAN+rVV10 is typically 20 to 30% too narrow, by our tests."], "structure": {"cell": {"a": 3.609, "c": 17.373}, "sites": [["Ir", "3a", 0, 0, 0], ["H", "3a", 0, 0, 0.4747], ["S", "3a", 0, 0, 0.3941], ["S", "3a", 0, 0, 0.5976]], "relaxed_in": "r²SCAN+rVV10", "starting_structure": "a calculated one from the Alexandria database"}, "values": {"electron_mass_mₑ": 0.5, "electron_masses_by_direction_mₑ": {"in the ab plane": 0.46, "along c": 0.6}, "electron_density_of_states_mass_mₑ": 1.7, "effective_density_of_conduction_states_at_300_K_per_cm3": 5.5e+19, "conduction_bottom_at": "near k = (0, 0.27, 0.9)", "distance_to_the_next_conduction_band_eV": 1.37, "hole_mass_mₑ": 1.0, "hole_masses_by_direction_mₑ": {"in the ab plane": 0.89, "along c": 1.4}, "hole_density_of_states_mass_mₑ": 4.4, "effective_density_of_valence_states_at_300_K_per_cm3": 2.3e+20, "valence_top_at": "near k = (0, 0.17, 1.29)", "distance_to_the_next_valence_band_eV": 0.59}, "ground_state": {"method": "r²SCAN+rVV10", "program": "dft", "energy_above_hull_meV_per_atom": 52, "magnetic_order": "none"}, "run_times": {"this_property": ["r²SCAN+rVV10 single point with band energies, 6 runs (4 atoms, 196 k-points): from 4 s (bands at 1 k-point) to 12 s (bands at 320 k-points) on 4 vCPUs (AMD EPYC), summing to 47 s.", "BoltzTraP2, band interpolation and Boltzmann transport (4 atoms, 2 bands, 575 irreducible k-points): 8 s on 4 vCPUs (AMD EPYC).", "Together these used 3.7 vCPU-minutes."]}}